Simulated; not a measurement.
{"formula": "YAs", "space_group": "Fm-3m", "property": "surface energy and work function", "of": {"face": "(1 1 0)", "termination": "YAs, with YAs at 2.06 Å beneath it as cut"}, "method": {"name": "r²SCAN on a slab", "program": "dft", "known_error": "In our r²SCAN tests, work functions were 0.2 eV too low on average and up to 0.7 (37 faces of 16 crystals), and five elements' mean surface energies within 21% of measurement; compounds' are untested."}, "notes": ["The surface stress is rough: in our test on one face of a metal, it went from 0.8 to 1.9 N/m with the mesh and the thickness.", "The cut breaks 16.7 Y–As (2.91 Å) bonds per nm², for the two new faces together.", "The slab is bare and stoichiometric. A learned potential (PET-OMat) chose its cut and starting positions, from which r²SCAN relaxed it. A reconstruction may have been missed, and no other thickness was tried."], "values": {"surface_energy_J_per_m2": 1.46, "work_function_eV": 3.83, "tensile_surface_stress_averaged_over_directions_N_per_m": 0.9, "outer_atoms_move_out_from_slab_middle_A": {"Y": -0.21, "As": 0.07}}, "structure": {"cell": {"a": 5.825}, "sites": [["Y", "4a", 0, 0, 0], ["As", "4b", 0.5, 0.5, 0.5]], "relaxed_in": "r²SCAN", "starting_structure": "a measured one from the Crystallography Open Database", "slab": {"atoms": 16, "thickness_A": 16.5, "surface_cell": {"a": 4.12, "b": 5.82, "gamma": 90.0}}}, "ground_state": {"method": "r²SCAN", "program": "dft", "energy_above_hull_meV_per_atom": 0, "magnetic_order": "none"}, "notes_on_the_results": {"notes": ["Another cut of this face gives 1.15 J/m²."]}, "run_times": {"this_property": ["The learned potential PET-OMat, first guess at the structure, which DFT may not use (2 atoms): 7 s on 4 vCPUs (Intel Xeon).", "The learned potential PET-OMat, screening and relaxations of candidate slabs, 3 runs (at most 112 atoms): from 16 s (1 face) to 30 s (7 faces) on 16 vCPUs, summing to 65 s.", "r²SCAN relaxation in a fixed cell (10 atoms, 81 k-points, cell with vacuum, 4 steps): 17 s on 4 vCPUs (Intel Xeon Platinum 8488C).", "r²SCAN relaxation in a fixed cell, 3 runs (cell with vacuum): from 22 s (16 atoms, 63 k-points, 4 steps) to 40 s (32 atoms, 35 k-points, 4 steps) on 16 vCPUs (AMD EPYC), summing to 92 s.", "r²SCAN single point, 5 runs: from 12 s (2 atoms, 4,508 k-points) to 53 s (4 atoms, 2,240 k-points) on 4 vCPUs (AMD EPYC), summing to 2.8 min.", "r²SCAN single point, 3 runs (cell with vacuum): from 22 s (16 atoms, 140 k-points) to 46 s (32 atoms, 70 k-points) on 16 vCPUs (AMD EPYC), summing to 1.7 min.", "r²SCAN single point with band energies (32 atoms, 70 k-points, bands at 22 k-points, cell with vacuum): 68 s on 16 vCPUs (AMD EPYC).", "Together these used 1.7 vCPU-hours.", "These runs were for 4 cuts of its faces together."]}}